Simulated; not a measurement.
{"formula": "Sr2InTaO6", "space_group": "P2_1/c", "property": "point defect", "of": {"defect": "Ni on Ta's site"}, "method": {"name": "r²SCAN supercell at one k-point, searched from several starting structures in PBEsol, relaxed in VASP, given its energies by single points in our DFT code, corrected for its size, and set against HSE06's band edges", "program": "VASP 6.6.1 for the supercells' structures, with our DFT code for their energies, our DFT code for the band edges and the permittivity, and pydefect 0.10.1 for the correction", "known_error": "Twenty-nine levels of Ti to Cu, nearly all in tetrahedral semiconductors, were 0.2 eV from measured ones on average, but both in gaps of over 3.5 eV were 0.8 too high, and localised holes were up to 0.8 eV too deep; formation energies were 0.5 eV off for Schottky and Frenkel pairs, nearly all in halides, and a like calculation of neutral oxygen vacancies was 0.8 eV off. All those tests but the oxygen vacancies' had VASP's energies for the supercells, and not our DFT code's. The cells weren't relaxed again in our DFT code, which would usually change the energies only slightly. A capture's relaxation and emission peak are more sensitive to that."}, "notes": ["Charges from +3 to −4 were calculated, in a supercell of 80 atoms whose images lie 11.5 Å apart. There, at one mean-value k-point, away from Γ, VASP relaxed 37 defect structures with PBEsol, and then, with r²SCAN, the best at each charge that the defect held. A relaxation stops, often at its first step in the second functional, once it is predicted to gain under 4 meV more in the first or 8 meV in the second, and that gain is counted. One that runs out of steps may have up to 50 meV left. The size correction (after Kumagai and Oba) uses a static permittivity of 20 to 23 by axis.", "Where Ni has a partly filled d or f shell, its levels are less sure, since r²SCAN misplaces such a shell.", "The remaining notes are on the crystal's structure and ground state.", "In a wide-gap oxide of Ti, V, Nb, Ta, Mo or W, the gap in r²SCAN is typically 0 to 15% below the measured edge of absorption, by our tests."], "caution": "Some of these results are doubtful; see the notes after them.", "structure": {"cell": {"a": 5.735, "b": 5.766, "c": 9.933, "beta": 125.19}, "sites": [["Sr", "4e", 0.2555, 0.0292, 0.7496], ["In", "2a", 0, 0, 0], ["Ta", "2d", 0.5, 0, 0.5], ["O", "4e", 0.1913, 0.0158, 0.2606], ["O", "4e", 0.2623, 0.7064, 0.0352], ["O", "4e", 0.3327, 0.2264, 0.0375]], "relaxed_in": "r²SCAN", "starting_structure": "a measured one from the Crystallography Open Database"}, "values": {"host_band_gap_eV": 5.84, "stable_charges": [2, 0, -1, -2, -3], "further_charges_may_be_stable": true, "transition_levels": [{"charges": "+2/0", "above_valence_band_eV": null, "below_conduction_band_eV": null}, {"charges": "0/-1", "above_valence_band_eV": 1.25, "below_conduction_band_eV": 4.6, "kind": "hole localised at the defect"}, {"charges": "-1/-2", "above_valence_band_eV": 2.81, "below_conduction_band_eV": 3.03}, {"charges": "-2/-3", "above_valence_band_eV": 3.05, "below_conduction_band_eV": 2.8}], "formation_energy_with_fermi_level_at_valence_band_top_eV": {"+2": 0.44, "+1": 1.33, "0": 2.17, "-1": 3.42, "-2": 6.23, "-3": 9.28, "-4": 15.49}, "formation_energy_with_fermi_level_in_mid_gap_eV": 0.39, "growth_for_these_energies": {"favours_the_defect": "most", "chemical_potentials_from_elements_at_0_K_eV": {"Ni": -1.62, "Ta": -10.24}, "in_equilibrium_with": ["O₂ gas at 1000 K and 1 bar", "solid SrIn₂O₄ from the Materials Project", "solid SrO from the Materials Project", "solid Sr₉Ni₇O₂₁ from the Materials Project"]}, "unpaired_electrons": {"+2": 1, "0": 1, "-1": 0, "-2": 1, "-3": 2}, "capture_of_a_carrier": {"charge_before": -1, "captures": "electron", "zero_phonon_line_eV": 3.03, "relaxation_energy_eV": 0.89, "mean_phonon_energy_meV": 68, "huang_rhys_factor": 13.2, "classical_barrier_to_nonradiative_capture_eV": 1.28, "emission_peak_if_radiative_eV": 2.14, "emission_width_at_300_K_eV": 0.62}}, "ground_state": {"method": "r²SCAN", "program": "our DFT code", "energy_above_hull_meV_per_atom": 0, "magnetic_order": "none"}, "notes_on_the_results": {"notes": ["Aligned by the mean electrostatic potential, HSE06's valence-band top lies 0.76 eV below r²SCAN's, and its conduction-band bottom 0.31 eV above r²SCAN's, whose gap is 4.78 eV with the supercell's settings. These values leave out spin–orbit coupling, which narrows the ground state's gap by 0.03 eV. Unless it is said below, a deep level stays put while those edges move, so its depth changes by that edge's shift.", "The formation energies and levels are from single points in our DFT code with r²SCAN, at the same k-point, on the structures that VASP relaxed: the perfect cell's and the defect's at charges of +3, +2, +1, 0, −1, −2, −3 and −4, and also as the trapped hole distorts it. The elements' energies are our DFT code's too, as the chemical potentials are. The structures, the spins, the orbitals that decide which states count and the relaxation that follows a capture are VASP's. So are r²SCAN's own gap and band edges above, and the energy by which the perfect crystal traps a carrier, which therefore compares only roughly with the energies here.", "The level (+2/0) isn't settled, since if the localised hole comes out too deep, it comes out too near the valence band. The crossing (+2/−1) doesn't depend on that, and lies 0.99 eV above the valence-band top. At the level (0/−1) the hole is localised on a single O (one with 1 In, 1 Ni and 4 Sr neighbours). Its energy is taken from the orbital that it empties, in the distorted cell with that orbital filled, since r²SCAN would spread it out, and moves with the valence-band top from r²SCAN to HSE06.", "At a charge of −3, with two unpaired electrons and 82% of the atoms' spin on one Ni, it has 6 O at 2.07 Å, where Ta had 6 O at 1.99 Å. At a charge of −2, with one unpaired electron and 75% of the atoms' spin on one Ni, it has 6 O at 1.92 to 2.07 Å, where Ta had 6 O at 1.99 Å. At a charge of −1, it has 6 O at 1.93 Å, where Ta had 6 O at 1.99 Å. At a charge of +2, with one unpaired electron and 70% of the atoms' spin on three O, it has 6 O at 1.82 to 1.91 Å, where Ta had 6 O at 1.99 Å, and 2 O atoms have moved 0.6 to 0.8 Å off their sites, and two O have formed a bond of 1.47 Å. At a charge of 0 the defect has the localised hole. 47% of its orbital is on one O, with 33% in all on three more O and 11% on one Ni nearby. The first O's bond to Ni, of 1.93 Å, shortens by 0.09 Å, its bond to In, of 2.17 Å, lengthens by 0.15 Å, and its 4 bonds to Sr, of 2.48 to 3.02 Å, lengthen by between 0.02 and 0.12 Å.", "At a charge of −1 the defect can capture an electron from the conduction-band bottom, which frees 3.03 eV. The atoms then move, and give 0.89 eV to phonons, so the emission peaks at 2.14 eV. Of that relaxation, 0.35 eV is the correction for the cell's size, mostly for the ions' polarisation beyond it. The motion and its forces are only those within the cell. By the forces that set off that motion, the phonons' mean energy is 68 meV, and so the Huang–Rhys factor is 13. That makes the band 0.58 eV wide at half its height in the cold, and 0.62 eV at 300 K. The two states' parabolas cross 1.3 eV up, which is the classical barrier to capture without light. Any error in HSE06's gap passes into these energies. Stiff modes rule the phonons' mean energy, so the Huang–Rhys factor is a lower bound. This isn't the light of a transition within Ni's own d or f shells, which wasn't calculated. The electron is taken from its band's edge, though by this method it first traps itself in this crystal, by 0.45 eV, which would lower the zero-phonon line by as much. In our tests in GaN, this method's emission peaks were 0.15 to 0.9 eV too low.", "By this method a hole also traps itself in the perfect crystal, by 0.59 eV, so no more than the rest of its depth binds it to the defect.", "These numbers aren't settled, and are only for information. Counted from the valence-band top, the runs put the level (+2/0) at 0.86 eV.", "With the Fermi level at the valence-band top, the formation energy is 1.63 eV at a charge of +3. By these runs that charge is never stable, and in a larger cell the defect may not keep it.", "O₂ is taken as no richer than at 1000 K and 1 bar, and all else is at 0 K. With the Fermi level less than 2.75 eV below the conduction-band bottom its energy is below zero, so it would form until it had pushed the Fermi level back.", "At a charge of −4, where it isn't stable, the last carriers may be the band's own, which only so small a cell holds near the defect. The charge −2 is stable by only 0.12 eV, which is within this method's error, so it may not be stable at all. Only the nearest neighbours are listed, so longer bonds may be left out. In such a compound of Ta, HSE06's gap may be too wide as well as too narrow, and the levels' depths err with it. The edges' error also passes into the formation energies of charged states, and of those with a shallow or localised carrier."]}, "run_times": {"this_property": ["Our DFT code, r²SCAN single point (20 atoms, 36 k-points): 16 s on 4 vCPUs (Intel Xeon).", "Our DFT code, HSE06 single point with band energies (20 atoms, 24 k-points, bands at 6 k-points): 62 s on 16 vCPUs (AMD EPYC).", "Our DFT code, r²SCAN single point with band energies (20 atoms, 64 k-points, bands at 4 k-points): 21 s on 4 vCPUs (Intel Xeon).", "Our DFT code, r²SCAN DFPT Γ-point phonons, permittivity and Born charges with their ground state (20 atoms, 36 k-points, further k-points of its own for the field's response): 56 s on 16 vCPUs (AMD EPYC).", "pydefect, finite-size charge corrections, 58 runs: 1 to 4 s each on 4 vCPUs, summing to 99 s.", "Our DFT code, r²SCAN single point, 10 runs (80 atoms, 1 k-point): from 57 s (charged cell) to 4.2 min (spin-polarised) on 4 vCPUs (Intel Xeon), summing to 21 min.", "Our DFT code, r²SCAN single point with band energies (20 atoms, 64 k-points, bands at 14 k-points): 54 s on 4 vCPUs (Intel Xeon).", "Its runs, timed or not, include those on the perfect crystal, and any on an element, but not those behind its hull of competing phases."]}}